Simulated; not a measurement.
{"fragment": "CH2CHCHCCH2", "formula": "C5H6", "face": "η₂-CuAl(001)", "about": "Part of a network of reactions for the thermal atomic layer deposition of CuAl on itself. The slab was cut from the crystal at rev-vdW-DF2's lattice (a = 12.064, b = 4.085, c = 6.914 Å), and is 11.3 Å thick, with its lowest 70% of atoms held and Al and Cu outermost. That cell is monoclinic, with β = 124.9°. In rev-vdW-DF2 it had the lowest surface energy of 43 endings of 6 low-index faces that aren't polar, each in its smallest cell, at chemical potentials midway between those of the film's equilibria with its two neighbouring solids. In rev-vdW-DF2's tests of this slab with Cl, CO and an adatom, a finer k-mesh than the energies' moved an energy of adsorption by up to 0.02 eV (1.6%), a wider cell (where the site was the same) by 0.01 eV (1.1%), and more held layers by 0.05 eV (3.6%), where the percentages are of those energies' mean size. The film is taken to be this form of the crystal, though it may grow in another, or be amorphous.", "method": "Plane-wave PAW DFT. rev-vdW-DF2 made the structures and vibrations, from starts that learned potentials proposed, and r²SCAN+rVV10, optB88-vdW and RPBE are single points on those structures. optB88-vdW is close kin to rev-vdW-DF2, so their agreement shows little, and RPBE has no dispersion, so it binds large fragments too weakly. A star marks what is adsorbed. Each fragment is alone in its cell on a clean face, where a film that grows is crowded and rough. Energies are electronic, with no zero-point energy unless they say so. The slab is Al60Cu55, with its lowest 80 atoms held, in a cell of 1.23 nm² by 30 Å, with a dipole correction. Its k-mesh is 2×2 shifted for structures and 3×3 shifted for energies, which are extrapolated from a Gaussian smearing of 0.2 eV. Each energy had a search for lower electronic states. rev-vdW-DF2's also tested for a magnet, and the other methods have spin only where it found one. Free molecules and solids were relaxed in rev-vdW-DF2 too, in cells and meshes of their own, and each method has one cutoff for them and the slab. Atoms count as bonded within 1.22 times the sum of their covalent radii plus 0.1 Å, and hollows of different stacking aren't told apart. Wavenumbers are with the slab held still, so by the reduced mass the stretch of a bond to one of its atoms is too low, by up to about half where that atom is much the lighter.", "search": "The learned potential PET-MAD relaxed 112 starts, which were made by docking it at random sites. It then tried 96 changes to the lowest. Another learned potential relaxed 144 more starts. DFT relaxed 5 of the proposed structures.", "known_errors": ["Against 9 binding energies of H, O and small molecules on Ru, Rh and Ir, derived from measurements, the mean absolute error was 0.33 eV (29% of the mean size) in rev-vdW-DF2, 0.49 (43%) in r²SCAN+rVV10, 0.33 (29%) in optB88-vdW and 0.29 (25%) in RPBE. In rev-vdW-DF2, all of them were too strong. RPBE's error is mostly that of NH₃ and two alkanes, which it binds too weakly or not at all. In rev-vdW-DF2, 7 differences between them of over 0.2 eV (0.61 on average) were 25% off, and 100% had the right sign. So rev-vdW-DF2 missed our pass mark (0.2 eV and 25%, with differences under 50% off and 85% right in sign). Trends between faces are barely tested. No measured case had a halogen, a precursor or a large ligand, or was on Mo or a compound.", "A random 75 early fragments were searched again, about three times as hard and from another seed. In rev-vdW-DF2 that found a state over 0.1 eV lower (3% of a mean formation energy) in 6 of them, by at most 0.8 eV. The larger ones among them had had about 50 to 65 starts on PET-MAD, where later ones have 112."], "first_starts_that_became_something_else_on_PET-MAD": {"cyclo[CCH2CH2CHCH]*": 1}, "adsorption_energy_eV": {"reaction": "CH2CHCHCCH2(g) → CH2CHCHCCH2*", "rev-vdW-DF2": -2.55, "r²SCAN+rVV10": -2.61, "optB88-vdW": -2.66, "RPBE": -1.39, "range": "1.27 eV, 55% of their mean size (0.11 eV without RPBE)", "signs": "agree"}, "formation_energy_eV": {"reaction": "5 CH4(g) → CH2CHCHCCH2* + 7 H2(g)", "rev-vdW-DF2": 4.64, "r²SCAN+rVV10": 5.39, "optB88-vdW": 4.43, "RPBE": 6.16, "range": "1.73 eV, 34% of their mean size (0.96 eV without RPBE)", "signs": "agree"}, "desorption": {"about": "Whole, by detailed balance with an ideal gas, assuming that every collision sticks with no barrier, on 15 sites a nm². It may react sooner. The adsorbate's atoms vibrate harmonically on a rigid slab, with imaginary modes and those under 50 cm⁻¹ raised to that, which understates the entropy of what is loosely bound.", "°C": [200, 300, 400], "rev-vdW-DF2_zero_point_change_on_adsorbing_eV": 0.03, "free_energy_of_adsorption_at_10_Pa_eV": {"rev-vdW-DF2": [-1.08, -0.77, -0.47], "r²SCAN+rVV10": [-1.14, -0.84, -0.53], "optB88-vdW": [-1.19, -0.89, -0.58], "RPBE": [0.08, 0.39, 0.69]}, "log10_rate_constant_per_s": {"rev-vdW-DF2": [-7.5, -2.8, 0.4], "r²SCAN+rVV10": [-8.2, -3.4, -0.1], "optB88-vdW": [-8.7, -3.8, -0.4], "RPBE": [4.9, 7.4, 9.1], "range": [13.6, 11.2, 9.5], "range_without_RPBE": [1.2, 1.0, 0.8]}}, "in_rev-vdW-DF2": {"bonded": "C to 1 Al (×4)", "bonds_to_the_slab_Å": {"C1–Al(s)": [2.18], "C4–Al(s)": [2.03], "C5–Al(s)": [2.34], "C9–Al(s)": [2.12]}, "own_bonds_Å": {"C1–C4": 1.43, "C4–C5": 1.44, "C5–C7": 1.42, "C7–C9": 1.44}, "bader_charge_e": -1.84, "bader_charges_e": {"C1": -0.48, "C4": -0.59, "C5": -0.3, "C7": -0.09, "C9": -0.5}, "work_function_eV": {"clean": 4.09, "with_it": 3.93}, "largest_move_of_a_slab_atom_Å": 0.49, "wavenumbers_cm-1": "109 122 179 238 255 272 300 391 419 529 584 651 678 802 811 844 895 938 1013 1092 1163 1189 1271 1375 1402 1409 1452 2932 2938 2953 3008 3016 3036", "poses_and_their_eV_above_it_on_the_structures_mesh": [["C to 1 Al (×4)", 0.0], ["C to 1 Al (×3)", 0.06], ["C to 1 Al (×3)", 0.17], ["C to 1 Al (×3); C to 1 Al and 1 Cu; C to 1 Cu", 0.26]], "structure_Å": "C1 0.00 0.00 2.07; H2 0.42 0.66 2.84; H3 0.35 -1.04 2.15; C4 -1.38 0.17 1.73; C5 -2.01 1.41 2.11; H6 -1.32 2.16 2.54; C7 -3.37 1.77 2.29; H8 -3.49 2.81 2.63; C9 -4.58 1.01 2.19; H10 -4.46 -0.07 2.34; H11 -5.38 1.42 2.82; Al(s) 1.07 0.44 0.22; Al(s) -2.08 -1.04 0.25; Al(s) -2.23 2.46 0.03; Al(s) -5.47 0.97 0.26"}, "run_times": ["a search for a fragment's poses with the learned potential PET-MAD (126 atoms): 1,108 s on 16 vCPUs (AMD EPYC).", "relaxations with a learned potential, and not DFT (126 atoms): 28 s on one shared H100.", "rev-vdW-DF2 relaxation of a slab, 6 runs (115 to 126 atoms): 109 to 774 s each on 16 vCPUs (AMD EPYC, Intel Xeon).", "rev-vdW-DF2 single point on a slab, with a search for lower electronic states, 4 runs (115 to 126 atoms): 36 to 521 s each on 16 vCPUs (AMD EPYC).", "r²SCAN+rVV10 single point on a slab, with a search for lower electronic states, 2 runs (115 to 126 atoms): 228 to 296 s each on 16 vCPUs (AMD EPYC, Intel Xeon).", "optB88-vdW single point on a slab, with a search for lower electronic states, 2 runs (115 to 126 atoms): 135 to 225 s each on 16 vCPUs (Intel Xeon).", "RPBE single point on a slab, with a search for lower electronic states, 2 runs (115 to 126 atoms): 85 to 110 s each on 16 vCPUs (AMD EPYC).", "rev-vdW-DF2 force constants of an adsorbate by finite differences in the DFT code, 2 runs (126 atoms): 1,082 to 1,328 s each on 16 vCPUs (AMD EPYC, Intel Xeon)."]}